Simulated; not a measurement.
{"formula": "AgCuCo2F8", "space_group": "Cmmm", "property": "plasma frequency and Fermi velocity", "method": {"name": "r²SCAN+U (U = 2.3 eV on Co)", "program": "The DFT code and BoltzTraP2 26.3.1", "known_error": "In our tests on 28 metals, its plasma frequencies missed the measured ones by 13% in the median and were mostly too high, most of all in the magnets Fe and FeSn, at 1.7 and 2.6 times the measured."}, "notes": ["BoltzTraP2 interpolated the bands from 604 irreducible k-points. The sums over the Fermi surface are at 300 K, without spin–orbit coupling. The plasma frequency is Drude's, unscreened. All electrons are taken to have one mean free path λ, which isn't calculated. Correlations that make electrons heavier are left out.", "These figures depend on the U, and this method can leave a real Mott insulator metallic.", "These are the figures of the magnetic order that is given, and can change much with that order.", "The remaining notes are on the crystal's structure and ground state.", "r²SCAN+U can choose the wrong magnetic order, or give one to a crystal that really has none."], "caution": "The crystal's structure or ground state is in some doubt; see the notes after the results.", "structure": {"cell": {"a": 6.662, "b": 6.774, "c": 6.531}, "sites": [["Ag", "2a", 0, 0, 0], ["Cu", "2d", 0, 0, 0.5], ["Co", "4l", 0, 0.5, 0.2595], ["F", "4i", 0, 0.3204, 0], ["F", "4j", 0, 0.3066, 0.5], ["F", "8o", 0.2002, 0, 0.2867]], "relaxed_in": "r²SCAN+U (U = 2.3 eV on Co)", "starting_structure": "a calculated one from the Alexandria database"}, "values": {"plasma_frequency_eV": 1.34, "rms_fermi_velocity_1e5_m_per_s": 1.58, "resistivity_times_mean_free_path_1e-16_ohm_m2": 46.0, "lowest_plasma_frequency_eV": 0.6, "highest_plasma_frequency_eV": 2.09, "resistivity_times_mean_free_path_along_best_axis_1e-16_ohm_m2": 20.4, "resistivity_times_mean_free_path_along_worst_axis_1e-16_ohm_m2": 186, "spin_polarisation_of_current_percent": 100}, "ground_state": {"method": "r²SCAN+U", "program": "dft", "energy_above_hull_meV_per_atom": 33, "magnetic_order": "ferrimagnetic"}, "notes_on_the_results": {"notes": ["The plasma frequency is 2.09 eV along b, 0.80 along a and 0.60 along c, with a root mean square of 1.34.", "The resistivity times λ is 20.4 × 10⁻¹⁶ Ω m² along b, 92.9 along a and 186 along c, with a harmonic mean of 46.0.", "The mean plasma frequency is 1.34 eV for the majority spin and 0.00 eV for the minority spin, which add in squares. In these sums the two spins have 0.34 and 0.00 states per eV and atom. With one relaxation time, the current's spin polarisation is 100%, in favour of the majority spin.", "The remaining notes are on the crystal's structure and ground state.", "The ground state's Fermi level lies about 0.3 eV below a gap of about 0.3 eV, with 1 hole between them for every 12 atoms.", "The crystal comes out as a metal with its U, which suits insulators: a U favours moments, and an order of charges or orbitals that would open a gap can be missed."]}, "run_times": {"this_property": ["r²SCAN+U single point with band energies, 6 runs (12 atoms, 640 k-points, spin-polarised): from 30 s (bands at 320 k-points) to 35 s (bands at 228 k-points) on 16 vCPUs (AMD EPYC), summing to 3.2 min.", "BoltzTraP2, band interpolation and Boltzmann transport, 3 runs (12 atoms, 5 bands): from 3 s (228 irreducible k-points) to 4 s (604 irreducible k-points) on 4 vCPUs (Intel Xeon), summing to 11 s.", "Together these used 52 vCPU-minutes."]}}